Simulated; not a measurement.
{"formula": "La6As3P2Te", "space_group": "C2/m", "property": "Bader charges", "method": {"name": "r²SCAN+rVV10, with Bader's analysis of the density", "program": "our DFT code", "known_error": "In our tests on over 100 crystals, our DFT code's and VASP's mean charges of an element differed by 0.01 e in the median, and by about 0.3 e at most, in perchlorates, where our DFT code's match a calculation with all the electrons."}, "notes": ["A Bader charge is not an oxidation state: in a salt it's usually smaller, and in an alloy it also counts how the atoms share the space.", "Our own script averages the atoms' charges, and gives any maximum of the density on a bond between two like atoms of a non-metal or metalloid to those atoms.", "Electrons between the atoms, as in an electride, count as an atom's unless the density has a maximum there.", "The values leave out spin–orbit coupling."], "structure": {"cell": {"a": 19.017, "b": 4.362, "c": 8.764, "beta": 103.14}, "sites": [["La", "4i", 0.1688, 0, 0.0803], ["La", "4i", 0.1733, 0, 0.5922], ["La", "4i", 0.4974, 0, 0.2324], ["As", "2a", 0, 0, 0], ["As", "4i", 0.336, 0, 0.667], ["P", "4i", 0.3329, 0, 0.1663], ["Te", "2c", 0, 0, 0.5]], "relaxed_in": "r²SCAN+rVV10", "starting_structure": "a calculated one from the Alexandria database"}, "values": {"mean_charges_e": {"La": 1.66, "As": -1.71, "P": -1.78, "Te": -1.29}, "mean_basin_volumes_Å3": {"La": 23.0, "As": 35.7, "P": 34.4, "Te": 39.9}}, "ground_state": {"method": "r²SCAN+rVV10", "program": "our DFT code", "energy_above_hull_meV_per_atom": 12, "magnetic_order": "none"}, "run_times": {"this_property": ["Our DFT code, r²SCAN+rVV10 single point with Bader charges (12 atoms, 288 k-points): 28 s on 16 vCPUs (Intel Xeon)."]}}